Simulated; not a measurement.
{"formula": "LiBaAs", "space_group": "P-6m2", "property": "electronic permittivity and Born charges", "method": {"name": "HSE06 perturbation theory, with the ions held, on the structure from r²SCAN+rVV10", "program": "dft", "known_error": "In our tests of HSE06 on 19 crystals without moments, the electronic permittivity was typically 2% from the measured one, and at worst 35% too low."}, "notes": ["The indices and the reflectance, at normal incidence, hold well below the gap and above the vibrations, and the polarisability is by Clausius and Mossotti's relation. A single permittivity is a mean over directions, and the single index and the reflectance follow from the mean electronic permittivity. The principal indices are listed lowest first, and the birefringence is their spread.", "Tensors have x along a and y in the plane of a and b, and a Born tensor is that of the atom at its site's listed position, with a row for each direction of the field.", "The structure's stability wasn't tested in HSE06.", "The remaining notes are on the crystal's structure and ground state.", "A real form can lie above another if it is made at high pressure or temperature. DFT can also misrank two forms, as r²SCAN puts rutile above anatase, and hcp Co above bcc."], "caution": "Some of these results are doubtful; see the notes after them.", "structure": {"cell": {"a": 4.506, "c": 4.571}, "sites": [["Li", "1a", 0, 0, 0], ["Ba", "1d", "1/3", "2/3", 0.5], ["As", "1e", "2/3", "1/3", 0]], "relaxed_in": "r²SCAN+rVV10", "starting_structure": "a calculated one from the Materials Project"}, "values": {"electronic_permittivity": 7.79, "refractive_index": 2.79, "principal_refractive_indices": [2.668, 2.668, 3.022], "birefringence": 0.354, "reflectance_below_the_gap": 0.223, "electronic_polarisability_Å3_per_formula_unit": 13.3, "electronic_permittivity_tensor": [[7.12, 0, 0], [0, 7.12, 0], [0, 0, 9.13]], "born_charges_e": [{"site": "Li", "mean": 0.74, "tensor": [[0.99, 0, 0], [0, 0.99, 0], [0, 0, 0.24]]}, {"site": "Ba", "mean": 2.48, "tensor": [[2.06, 0, 0], [0, 2.06, 0], [0, 0, 3.33]]}, {"site": "As", "mean": -3.22, "tensor": [[-3.05, 0, 0], [0, -3.05, 0], [0, 0, -3.58]]}]}, "ground_state": {"method": "r²SCAN+rVV10", "program": "dft", "energy_above_hull_meV_per_atom": 44, "magnetic_order": "none"}, "notes_on_the_results": {"notes": ["Where the gap without exact exchange is narrow or closed, as it is here, HSE06's electronic permittivity can be far off.", "The remaining notes are on the crystal's structure and ground state.", "The crystal lies 44 meV per atom above another structure of this formula, one built by analogy with a form of LiBaP, in space group P6_3/mmc.", "At its size, the gap in r²SCAN+rVV10 is typically 20 to 40% too narrow, by our tests, and can be under half the real one."]}, "run_times": {"this_property": ["HSE06 single point (3 atoms, 5×5×5 k-mesh): 7 s on 16 vCPUs (AMD EPYC).", "HSE06 DFPT permittivity and Born charges with their ground state (3 atoms, 5×5×5 k-mesh, 8×8×8 non-uniform k-mesh for the field's response in a reduced basis, 3×3×3 k-mesh for the exact exchange in that response): 3.2 min on 16 vCPUs (AMD EPYC).", "Together these used 54 vCPU-minutes."]}}